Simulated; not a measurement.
{"step": "Ti(CH3)Cl2* → TiCl2* + CH3*", "face": "Ti₅Si₃(0001)", "about": "Part of a network of reactions for the thermal atomic layer deposition of Ti5Si3 on itself. The slab was cut from the crystal at rev-vdW-DF2's lattice (a = 7.444, c = 5.105 Å), and is 7.7 Å thick, with its lowest 53% of atoms held and Si and Ti outermost. In rev-vdW-DF2 it had the lowest surface energy of 13 endings of 3 low-index faces that aren't polar, each in its smallest cell, at chemical potentials midway between those of the film's equilibria with its two neighbouring solids. It's a magnet in rev-vdW-DF2, with up to 0.3 μB on an atom, and the learned potentials that proposed its structures take no spin. In rev-vdW-DF2's tests of this slab with Cl, CO and an adatom, a finer k-mesh than the energies' moved an energy of adsorption by up to 0.005 eV (0.2%), and more held layers by 0.08 eV (3.8%), where the percentages are of those energies' mean size. The moments lie in the slab's held underside, and the calculated crystal has none. They vary by a few μB a cell with the method and the k-mesh, at little cost in energy. r²SCAN+rVV10 would make the clean slab a stronger magnet, and 10 meV an atom lower than without spin, but that state isn't used.", "method": "Plane-wave PAW DFT in our DFT code. rev-vdW-DF2 made the structures and vibrations, from starts that learned potentials proposed, and r²SCAN+rVV10, optB88-vdW and RPBE are single points on those structures. optB88-vdW is close kin to rev-vdW-DF2, so their agreement shows little, and RPBE has no dispersion, so it binds large fragments too weakly. A star marks what is adsorbed. Each fragment is alone in its cell on a clean face, where a film that grows is crowded and rough. Energies are electronic, with no zero-point energy unless they say so. The slab is Ti54Si36, with its lowest 48 atoms held, in a cell of 1.44 nm² by 25 Å, with a dipole correction. Its k-mesh is 2×2 shifted for structures and 3×3 shifted for energies, which are extrapolated from a Gaussian smearing of 0.2 eV. Each energy had a search for lower electronic states. rev-vdW-DF2's also tested for a magnet, and the other methods have spin only where it found one. Wavenumbers are with the slab held still, so by the reduced mass the stretch of a bond to one of its atoms is too low, by up to about half where that atom is much the lighter. Reactants and products are each at their lowest found, and apart, from runs that aren't among those timed here. Atoms count as bonded within 1.22 times the sum of their covalent radii plus 0.1 Å, and hollows of different stacking aren't told apart.", "search": "The learned potential PET-MAD began 18 scans and 40 guesses with the bonds half made, and refined the lowest, which it also tried at 24 other places. Another learned potential climbed from 32 copies of the lowest tops. DFT tried 4 of the lowest paths, and a lower one may exist. Moves between sites and conformers are taken to be faster than the step. One calculator jumped between all these structures, which is the likely cause of any warning on its trajectory's energy.", "known_errors": ["Against 15 barriers of small molecules on Ru, Rh, Ir and NiAl, derived from measurements (three are those of functionals that match molecular beams, one of them RPBE), the mean absolute error was 0.41 eV (46% of the mean size) in rev-vdW-DF2, 0.50 (55%) in r²SCAN+rVV10, 0.35 (39%) in optB88-vdW and 0.16 (18%) in RPBE. On average rev-vdW-DF2 put the 7 from the gas 0.56 eV (77%) too low, the 5 splittings on the surface 0.29 eV (31%) too low and the 3 recombinations 0.28 eV (22%) too high. In rev-vdW-DF2, 29 differences between them of over 0.2 eV (0.87 on average) were 58% off, and 86% had the right sign. So rev-vdW-DF2 missed our pass mark (0.2 eV and 25%, with differences under 50% off and 85% right in sign). RPBE met it. Trends between faces are barely tested. No measured case had a halogen, a precursor or a large ligand, or was on Mo or a silicide.", "In all 26 whole reactions that were checked against tabulated enthalpies (of metal halides, carbonyls and RuO₄), all four methods put the way from the gaseous precursor to the film too far uphill, by a mean 1.6 to 1.9 eV a molecule (47% to 57% of the mean size). Their spread doesn't show this error, and how it's shared among the steps is unknown.", "A random 162 steps were searched again on PET-MAD alone, about three times as hard and from another seed. In rev-vdW-DF2 its top was over 0.1 eV lower (about 14% of a typical barrier) in 24, and that much higher in 11. Only 10 of the lower ones were converged saddles that lead to the products, and those were at most 0.5 eV lower.", "As a test of the program alone, VASP made r²SCAN+rVV10 single points on the same structures for 1099 steps of smaller fragments without spin. Its barriers differed from our DFT code's by a mean 0.004 eV (0.6% of their mean size), and by at most 0.03."], "outcome": "The top is a saddle that was converged on DFT's forces, with a negative curvature along its mode. DFT relaxations from its two sides gave the structures before and after it. Those could stop at 0.05 eV/Å, so either may be a shelf and no true minimum.", "top_above_the_reactants_eV": {"rev-vdW-DF2": 0.58, "r²SCAN+rVV10": 0.67, "optB88-vdW": 0.63, "RPBE": 0.71, "range": "0.13 eV, 20% of their mean size (0.09 eV without RPBE)"}, "reaction_energy_eV": {"rev-vdW-DF2": -0.63, "r²SCAN+rVV10": -0.61, "optB88-vdW": -0.57, "RPBE": -0.5, "range": "0.13 eV, 23% of their mean size (0.06 eV without RPBE)", "signs": "agree"}, "rates": {"about": "By transition-state theory, at kT/h over the highest in free energy of the top and the two sides, with no tunnelling, diffusion or count of equivalent paths. Where two fragments meet, a constant is per site, and is to be multiplied by both coverages. The adsorbate's atoms vibrate harmonically on a rigid slab, with imaginary modes and those under 50 cm⁻¹ raised to that, which understates the entropy of what is loosely bound.", "°C": [200, 300, 400], "forward": {"rev-vdW-DF2_zero_point_change_to_the_top_eV": -0.02, "rev-vdW-DF2_prefactor_over_the_top_at_300_°C_per_s": "1.5e+12", "log10_rate_constant_per_s": {"rev-vdW-DF2": [6.2, 7.2, 8.0], "r²SCAN+rVV10": [5.2, 6.4, 7.3], "optB88-vdW": [5.6, 6.8, 7.6], "RPBE": [4.7, 6.0, 6.9], "range": [1.5, 1.2, 1.1], "range_without_RPBE": [1.0, 0.8, 0.7]}}, "backward": {"rev-vdW-DF2_zero_point_change_to_the_top_eV": -0.03, "rev-vdW-DF2_prefactor_over_the_top_at_300_°C_per_s": "7.7e+12", "log10_rate_constant_per_s": {"rev-vdW-DF2": [0.3, 2.5, 4.1], "r²SCAN+rVV10": [-0.5, 1.9, 3.6], "optB88-vdW": [0.3, 2.6, 4.1], "RPBE": [0.3, 2.5, 4.1], "range": [0.8, 0.7, 0.5], "range_without_RPBE": [0.8, 0.7, 0.5]}}}, "in_rev-vdW-DF2": {"apart": {"Ti(CH3)Cl2*": "Ti to 3 Si and 4 Ti; C to 1 Ti; Cl to 1 Ti (×2)", "TiCl2*": "Ti to 3 Si and 4 Ti; Cl to 1 Ti (×2)", "CH3*": "C to 3 Ti"}, "along_the_path": {"before": {"eV_against_the_top_on_the_structures_mesh": -0.58, "parting_Ti1–C2_Å": 2.19, "bonded": "Ti to 3 Si and 4 Ti; C to 1 Ti; Cl to 1 Ti (×2)"}, "top": {"eV_against_the_top_on_the_structures_mesh": 0.0, "parting_Ti1–C2_Å": 2.58, "bonded": "Ti to 3 Si and 4 Ti; C to 1 Si and 1 Ti; H to 1 Ti; Cl to 1 Ti (×2)"}, "after": {"eV_against_the_top_on_the_structures_mesh": -0.17, "parting_Ti1–C2_Å": 3.34, "bonded": "Ti to 3 Si and 3 Ti; C to 1 Si and 2 Ti; H to 1 Ti; Cl to 1 Ti (×2)"}}, "at_the_top": {"bonds_to_the_slab_Å": {"Ti1–Ti(s)": [2.57, 3.05, 3.09, 3.21], "Ti1–Si(s)": [2.66, 2.68, 2.73], "C2–Si(s)": [2.12], "C2–Ti(s)": [2.41], "H5–Ti(s)": [2.12], "Cl6–Ti(s)": [2.47], "Cl7–Ti(s)": [2.42]}, "own_bonds_Å": {"Ti1–C2": 2.58, "C2–H3": 1.12, "C2–H4": 1.12, "C2–H5": 1.13, "Ti1–Cl6": 2.44, "Ti1–Cl7": 2.5}, "bader_charge_e": -0.81, "bader_charges_e": {"Ti1": 1.24, "C2": -0.7, "H3": 0.02, "H4": -0.01, "H5": -0.02, "Cl6": -0.67, "Cl7": -0.67}, "work_function_eV": {"clean": 4.54, "with_it": 4.48}, "d_band_centre_of_the_bonded_atoms_when_clean_eV": 1.02, "moment_of_the_cell_μB": {"clean": 2.07, "with_it": 1.69}, "largest_move_of_a_slab_atom_Å": 0.25, "wavenumbers_cm-1": "103i 81 92 116 123 175 182 201 219 269 281 293 366 611 701 1213 1310 1434 2641 2723 2784", "structure_Å": "Ti1 0.00 0.00 1.29; C2 0.77 2.44 1.64; H3 0.38 3.42 2.00; H4 0.42 1.80 2.49; H5 1.89 2.53 1.76; Cl6 0.19 -2.16 2.40; Cl7 -2.10 0.78 2.40; Ti(s) 0.06 -0.03 -1.28; Ti(s) 2.19 1.81 -0.21; Ti(s) 0.53 -2.77 0.04; Ti(s) -2.62 0.91 0.04; Si(s) 2.20 -0.82 -0.01; Si(s) -1.76 -1.47 -0.18; Si(s) -0.35 2.21 -0.14"}}, "doubts": ["Some of these results are doubtful; see the notes after them."], "notes_on_the_results": {"doubts": ["Ti(CH3)Cl2* has no spin in r²SCAN+rVV10, which would make the slab a stronger magnet. Its energy includes rev-vdW-DF2's change with spin less the clean slab's, of -0.03 eV.", "Ti(CH3)Cl2* had the program's warning on its electronic state: unconfirmed state.", "TiCl2* has no spin in r²SCAN+rVV10, which would make the slab a stronger magnet. Its energy includes rev-vdW-DF2's change with spin less the clean slab's, of -0.05 eV.", "TiCl2* had the program's warning on its electronic state: unconfirmed state.", "CH3* has no spin in r²SCAN+rVV10, which would make the slab a stronger magnet. Its energy includes rev-vdW-DF2's change with spin less the clean slab's, of -0.03 eV.", "CH3* had the program's warning on its electronic state: unconfirmed state.", "The top has no spin in r²SCAN+rVV10, which would make the slab a stronger magnet. Its energy includes rev-vdW-DF2's change with spin less the clean slab's, of -0.03 eV.", "The top had the program's warning on its electronic state: changed order, unconfirmed state."]}, "run_times": ["a search for a fragment's poses with the learned potential PET-MAD (97 atoms): 604 s on 16 vCPUs (AMD EPYC).", "a search for a step's saddles with the learned potential PET-MAD (97 atoms): 1,035 s on 16 vCPUs (Intel Xeon).", "rev-vdW-DF2 search for a saddle and its ends in our DFT code, with the learned potential PET-MAD choosing the steps, 2 runs (97 atoms): 2,736 to 4,980 s each on 16 vCPUs (Intel Xeon).", "rev-vdW-DF2 relaxation of a slab in our DFT code (90 atoms): 360 s on 16 vCPUs (AMD EPYC).", "rev-vdW-DF2 single point on a slab in our DFT code, with a search for lower electronic states, 5 runs (90 to 97 atoms): 38 to 9,352 s each on 16 vCPUs (AMD EPYC, Intel Xeon).", "r²SCAN+rVV10 single point on a slab in our DFT code, with a search for lower electronic states, 2 runs (90 to 97 atoms): 334 to 414 s each on 16 vCPUs (Intel Xeon).", "optB88-vdW single point on a slab in our DFT code, with a search for lower electronic states, 2 runs (90 to 97 atoms): 889 to 2,520 s each on 16 vCPUs (AMD EPYC, Intel Xeon).", "RPBE single point on a slab in our DFT code, with a search for lower electronic states, 2 runs (90 to 97 atoms): 1,175 to 1,814 s each on 16 vCPUs (AMD EPYC, Intel Xeon).", "searches for saddles and their ends with a learned potential, and not DFT (97 atoms): 49 s on one shared H100.", "rev-vdW-DF2 force constants of an adsorbate by finite differences in our DFT code, 2 runs (97 atoms): 1,370 to 2,187 s each on 16 vCPUs (Intel Xeon)."]}